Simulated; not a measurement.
{"formula": "C26H20Mn2N4O12P2", "space_group": "P-1", "property": "relaxed structure and formation energy", "method": {"name": "r²SCAN+rVV10", "program": "dft", "known_error": "On molecular and organic crystals with hydrogen in our tests, none with a Hubbard U, it put 14 formation energies 0.1 eV per atom below their measured enthalpies, and made volumes 5% too small, on average. Its competing phases and elements may have used any of our builds. Put on one zero, their energies agreed within 0.13 meV per atom in nine of ten, but about one magnetic run in fifty ended in another state."}, "notes": ["The hull is built from a list of measured and predicted phases of these elements, in the same method. Most of those were relaxed by a learned potential and then loosely by DFT, which in a few left the potential's cell as it was.", "In our tests the cohesive energies of 22 transition metals missed by 0.4 eV per atom on average, and a compound carries its elements' errors in proportion.", "The formation energy leaves out zero-point energy, which matters with so much hydrogen.", "An organic compound can lie far above the hull and still keep, since its bonds change only over high barriers.", "The groups are judged by their atoms' distances, and leave out bonds to metals.", "A label such as N1 counts that element's sites, in the structure's order.", "Our list of phases has no other structure of this formula, so none was compared.", "Without a U, the gap in r²SCAN+rVV10 of a compound with moments on an open d shell can be several times too narrow.", "r²SCAN+rVV10 can choose the wrong magnetic order, or give one to a crystal that really has none."], "structure": {"cell": {"a": 7.606, "b": 9.397, "c": 10.616, "alpha": 113.85, "beta": 91.49, "gamma": 102.43}, "sites": [["N", "2i", 0.1005, 0.2005, 0.3079], ["N", "2i", 0.3286, 0.3821, 0.2077], ["H", "2i", 0.0198, 0.3663, 0.6948], ["H", "2i", 0.0787, 1.0096, 0.7188], ["H", "2i", 0.1363, 0.9106, 0.47], ["H", "2i", 0.1464, 0.5303, 0.9395], ["H", "2i", 0.2253, 0.6314, 0.7335], ["H", "2i", 0.2904, 0.8918, 0.2084], ["H", "2i", 0.3843, 0.3028, 0.811], ["H", "2i", 0.4245, 0.7991, 0.6397], ["H", "2i", 0.4355, 0.1725, 0.5622], ["H", "2i", 0.4602, 0.4082, 0.05], ["Mn", "2i", 0.1923, 0.1236, 0.0964], ["C", "2i", 0.0119, 0.889, 0.644], ["C", "2i", 0.041, 0.3212, 0.5864], ["C", "2i", 0.0445, 0.833, 0.5051], ["C", "2i", 0.1567, 0.4207, 0.5377], ["C", "2i", 0.1826, 0.3539, 0.3961], ["C", "2i", 0.2469, 0.5835, 0.625], ["C", "2i", 0.3008, 0.4507, 0.3421], ["C", "2i", 0.3561, 0.6756, 0.5729], ["C", "2i", 0.3853, 0.6121, 0.4306], ["C", "2i", 0.4393, 0.4699, 0.1572], ["C", "2i", 0.4741, 0.3681, 0.7641], ["C", "2i", 0.4847, 0.0162, 0.9349], ["C", "2i", 0.4981, 0.7027, 0.3726], ["P", "2i", 0.0529, 0.7416, 0.0668], ["O", "2i", 0.0266, 0.881, 0.0346], ["O", "2i", 0.1185, 0.3608, 0.9191], ["O", "2i", 0.1601, 0.6462, 0.9508], ["O", "2i", 0.1809, 0.8145, 0.2103], ["O", "2i", 0.3614, 0.0826, 0.9291], ["O", "2i", 0.4106, 0.0287, 0.1559]], "relaxed_in": "r²SCAN+rVV10", "before_relaxation": {"source": "a measured one from the Crystallography Open Database", "space_group": "P-1", "cell": {"a": 7.771, "b": 9.462, "c": 10.759, "alpha": 114.63, "beta": 90.84, "gamma": 102.12}, "sites": [["N", "2i", 0.1009, 0.2007, 0.3058], ["N", "2i", 0.3274, 0.3794, 0.2077], ["H", "2i", 0.0218, 0.3587, 0.6741], ["H", "2i", 0.0715, 0.9896, 0.707], ["H", "2i", 0.1219, 0.8955, 0.479], ["H", "2i", 0.1359, 0.5499, 0.9441], ["H", "2i", 0.2308, 0.6248, 0.7156], ["H", "2i", 0.2549, 0.8829, 0.2041], ["H", "2i", 0.4051, 0.3145, 0.8001], ["H", "2i", 0.4108, 0.7755, 0.6312], ["H", "2i", 0.4483, 0.1972, 0.5721], ["H", "2i", 0.4587, 0.4202, 0.0679], ["Mn", "2i", 0.1916, 0.119, 0.0924], ["C", "2i", 0.0117, 0.8865, 0.6461], ["C", "2i", 0.0404, 0.3208, 0.5818], ["C", "2i", 0.0436, 0.8302, 0.5086], ["C", "2i", 0.156, 0.4198, 0.5351], ["C", "2i", 0.1822, 0.3527, 0.3951], ["C", "2i", 0.2466, 0.5812, 0.6227], ["C", "2i", 0.301, 0.4486, 0.3419], ["C", "2i", 0.3543, 0.6705, 0.5724], ["C", "2i", 0.3842, 0.608, 0.4304], ["C", "2i", 0.4374, 0.4677, 0.1594], ["C", "2i", 0.4782, 0.3729, 0.7616], ["C", "2i", 0.4853, 0.0137, 0.9343], ["C", "2i", 0.4955, 0.6963, 0.3733], ["P", "2i", 0.0502, 0.7395, 0.0619], ["O", "2i", 0.0253, 0.8771, 0.0301], ["O", "2i", 0.118, 0.3572, 0.9204], ["O", "2i", 0.1518, 0.6403, 0.9483], ["O", "2i", 0.1724, 0.8116, 0.2022], ["O", "2i", 0.3609, 0.074, 0.9263], ["O", "2i", 0.4078, 0.0288, 0.1531]]}}, "values": {"formation_energy_eV_per_atom": -0.567, "energy_above_hull_meV_per_atom": 177, "cohesive_energy_eV_per_atom": 5.33, "band_gap_eV": 1.27, "gap_is_direct": true, "least_direct_gap_eV": 1.27, "density_g_per_cm3": 1.86, "volume_Å3_per_atom": 10.19, "magnetic_order": "antiferromagnetic", "kind_of_order_is_decided_in_this_method": true, "net_moment_μB_per_formula_unit": 0.0, "covalent_groups_of_non_metals_per_formula_unit": {"C12H8N2": 2, "H2PO4": 2, "C2O4": 1}, "dimensions_of_bonding": 1, "is_polar": false, "nearest_neighbours_Å": {"H–O": 0.99, "H–C": 1.08, "C–O": 1.25, "N–C": 1.33, "C–C": 1.36, "P–O": 1.5, "Mn–O": 2.12}, "neighbours": {"N1 and N2": "2 C at 1.33 to 1.35 Å (118 to 119° apart) and 1 Mn at 2.21 to 2.24 Å", "H1, H2, H3, H5, H7, H8, H9 and H10": "1 C at 1.08 to 1.09 Å", "H4": "1 O at 1.03 Å, facing 1 O at 1.48 Å (O–H···O 177°)", "H6": "1 O at 0.99 Å, facing 1 O at 1.70 Å (O–H···O 155°)", "Mn": "4 O at 2.12 to 2.23 Å and 2 N at 2.21 and 2.24 Å [MnO₄N₂ octahedron, angles 75 to 105°]", "C1 and C10": "1 H at 1.08 Å, 1 N at 1.33 Å and 1 C at 1.40 Å (N–C–C 123°)", "C2, C3, C6, C8, C11 and C13": "1 H at 1.08 to 1.09 Å and 2 C at 1.36 to 1.43 Å (C–C–C 119 to 121°)", "C4 and C9": "3 C at 1.41 to 1.43 Å", "C5 and C7": "1 N at 1.35 Å and 2 C at 1.41 to 1.44 Å", "C12": "2 O at 1.25 and 1.26 Å (126° apart) and 1 C at 1.55 Å", "P": "4 O at 1.50 to 1.59 Å", "O1": "1 P at 1.53 Å and 2 Mn at 2.12 and 2.17 Å", "O2": "1 H at 1.48 Å (bonded to another atom) and 1 P at 1.50 Å", "O3 and O4": "1 H at 0.99 to 1.03 Å and 1 P at 1.57 to 1.59 Å", "O5 and O6": "1 C at 1.25 to 1.26 Å and 1 Mn at 2.18 to 2.23 Å (C–O–Mn 115 to 116°)"}, "shortest_distances_of_other_pairs_Å": {"Mn–Mn": 3.33}, "lowest_mixture_of_other_formulas": [{"formula": "(NH4)2HPO4", "space_group": "P2_1/c", "share_of_atoms": 0.485, "formation_energy_eV_per_atom": -1.097, "structure_is_from": "the Materials Project"}, {"formula": "C", "share_of_atoms": 0.394}, {"formula": "MnO(OH)", "space_group": "P2_1/c", "share_of_atoms": 0.121, "formation_energy_eV_per_atom": -1.754, "structure_is_from": "the Materials Project"}], "energy_above_that_mixture_meV_per_atom": 177}, "measured": ["Measured at an unlisted temperature: a = 7.771 Å, b = 9.462 Å, c = 10.759 Å, α = 114.63°, β = 90.84° and γ = 102.12° (Duan et al., CrystEngComm, 2013; COD 7209933). The relaxed volume is 3.8% smaller. In the measured cell, the relaxed fractional coordinates put every atom but H within 0.10 Å of its measured place, and every H within 0.27 Å. A measured place of H is often rough, above all where it was found with X-rays, which hardly see H and put it too near the atom that it is bonded to."], "notes_on_the_results": {"notes": ["DFT reaches this structure both by itself and after a learned potential has taken the relaxation's first steps. No distortion of lower symmetry was looked for, except any that an order of spins or orbitals brings, so the crystal may be unstable against one.", "Through its 2 N and 4 O, Mn shares an edge with 1 Mn, and corners with 2 P. Through its 4 O, P shares corners with 2 Mn. That count leaves out C.", "The strongest bonds, judged by their lengths, form chains, and the shortest contact between those is H–O at 1.48 Å. Between atoms other than H it is O–O at 2.51 Å.", "The formation energy is relative to N₂ molecules, H₂ molecules, antiferromagnetic δ-Mn (lower in r²SCAN+rVV10 than its usual form), graphite, black P (measured enthalpies usually start from red P or else from white P, which lies higher) and O₂ molecules.", "The band gap is direct, at the zone-boundary point k = (0, 0.5, 0). The valence bands are as high at the zone-boundary point k = (0, 0, 0.5), to within 0.01 eV. The conduction bands are as low at the zone-boundary point k = (0, 0.5, −0.5), to within 0.01 eV. Here k is in the reciprocal axes of the conventional cell."]}, "run_times": {"relaxation_and_ground_state": ["The learned potential PET-OMat, first guess at the structure, which DFT may not use (66 atoms): 22 s on 4 vCPUs (Intel Xeon).", "r²SCAN+rVV10 single point, 24 runs (spin-polarised): from 15 s (66 atoms, 18 k-points, light settings) to 44 s (132 atoms, 12 k-points, light settings) on 16 vCPUs (AMD EPYC), summing to 11 min.", "r²SCAN+rVV10 relaxation, 5 runs (66 atoms, spin-polarised): from 29 s (18 k-points, 2 steps) to 2.3 min (18 k-points, 15 steps) on 16 vCPUs (AMD EPYC), summing to 6.7 min.", "r²SCAN+rVV10 single point with band energies, 2 runs (66 atoms, 64 k-points, spin-polarised): 2.4 min (bands at 21 k-points) and 6.3 min (bands at 76 k-points) on 16 vCPUs (AMD EPYC).", "Together these used 7.0 vCPU-hours."]}}